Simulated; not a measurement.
{"formula": "SrTi4O8", "space_group": "P-1", "property": "relaxed structure and formation energy", "method": {"name": "r²SCAN+U (U = 1.4 eV on Ti)", "program": "dft", "known_error": "On oxides and halides with a U in our tests, it missed measured formation enthalpies by 0.03 eV per atom and volumes by 1% on average. Its competing phases and elements may have used any of our builds. Put on one zero, their energies agreed within 0.13 meV per atom in nine of ten, but about one magnetic run in fifty ended in another state."}, "notes": ["A learned potential took the relaxation's first steps, and DFT finished it. No distortion of lower symmetry was looked for, except any that an order of spins or orbitals brings, so the crystal may be unstable against one.", "The hull is built from a list of measured and predicted phases of these elements, in the same method. Most of those were relaxed by a learned potential and then loosely by DFT, which in a few left the potential's cell as it was.", "The energies of the metals with a U, and of O₂, F₂ and Cl₂, each have a shift that is fitted to measured formation enthalpies.", "A label such as Ti1 counts that element's sites, in the structure's order.", "The formation energy is relative to fcc Sr (ferromagnetic in r²SCAN, unlike the real metal; the moments lower that metal by about 8 meV per Sr atom), Ti's fitted energy and O₂'s fitted energy.", "Our list of phases has no other structure of this formula, so none was compared.", "In our tests on six oxides and oxyhalides of Ti or V with one d electron, the gap in r²SCAN with a U was 0.1 to 0.7 eV too narrow in three, but about 0.8 too wide in the three whose measured gaps are only 0.1 to 0.2 eV.", "r²SCAN+U can choose the wrong magnetic order, or give one to a crystal that really has none.", "A U can give moments to a compound with one d electron that really has none, as it does the metal SrVO₃, and VO₂, whose ions really pair.", "With a U, an order of the d orbitals can distort a crystal far more than it really does."], "caution": "Some of these results are doubtful; see the notes after them.", "structure": {"cell": {"a": 6.006, "b": 6.022, "c": 6.625, "alpha": 63.21, "beta": 78.73, "gamma": 60.62}, "sites": [["Sr", "1a", 0, 0, 0], ["Ti", "2i", 0.0101, 0.7191, 0.553], ["Ti", "2i", 0.4984, 0.2485, 0.5053], ["O", "2i", 0.155, 0.3245, 0.6807], ["O", "2i", 0.1575, 0.8432, 0.6777], ["O", "2i", 0.3058, 0.6842, 0.342], ["O", "2i", 0.319, 0.1868, 0.328]], "relaxed_in": "r²SCAN+U (U = 1.4 eV on Ti)", "before_relaxation": {"source": "a calculated one from the Alexandria database", "space_group": "C2/m", "cell": {"a": 10.319, "b": 5.973, "c": 7.845, "beta": 130.11}, "sites": [["Sr", "2a", 0, 0, 0], ["Ti", "4h", 0, 0.2502, 0.5], ["Ti", "4i", 0.2714, 0, 0.5439], ["O", "4i", 0.009, 0, 0.3354], ["O", "4i", 0.4911, 0, 0.3181], ["O", "8j", 0.2435, 0.2378, 0.3219]]}}, "values": {"formation_energy_eV_per_atom": -3.234, "energy_above_hull_meV_per_atom": 78, "band_gap_eV": 0.85, "gap_is_direct": false, "least_direct_gap_eV": 0.93, "density_g_per_cm3": 3.63, "volume_Å3_per_atom": 14.33, "magnetic_order": "antiferromagnetic", "kind_of_order_is_decided_in_this_method": true, "net_moment_μB_per_formula_unit": 0.0, "dimensions_of_bonding": 3, "is_polar": false, "nearest_neighbours_Å": {"Ti–O": 1.88, "Sr–O": 2.54}, "neighbours": {"Sr": "6 O (4 at 2.54 and 2 at 2.55 Å)", "Ti1": "6 O at 1.88 to 2.16 Å [TiO₆ octahedron, uneven bonds, angles 81 to 112°]", "Ti2": "6 O at 1.97 to 2.13 Å [TiO₆ octahedron, angles 80 to 103°]", "O1": "3 Ti (1 at 1.89, 1 at 2.10 and 1 at 2.16 Å) and 1 Sr at 2.54 Å", "O2": "3 Ti (1 at 1.88, 1 at 2.13 and 1 at 2.16 Å) and 1 Sr at 2.55 Å", "O3": "3 Ti (1 at 1.97, 1 at 2.02 and 1 at 2.08 Å) and 1 Sr at 2.54 Å", "O4": "3 Ti (1 at 1.88, 1 at 1.99 and 1 at 2.08 Å)"}, "shortest_distances_of_other_pairs_Å": {"Ti–Ti": 2.99, "Sr–Ti": 3.27}, "lowest_mixture_of_other_formulas": [{"formula": "Ti3O5", "space_group": "Cmc2_1", "share_of_atoms": 0.615, "formation_energy_eV_per_atom": -3.22, "structure_is_from": "our own calculations"}, {"formula": "SrTiO3", "space_group": "I4/mcm", "share_of_atoms": 0.385, "formation_energy_eV_per_atom": -3.459, "structure_is_from": "the Materials Project"}], "energy_above_that_mixture_meV_per_atom": 78}, "notes_on_the_results": {"notes": ["The crystal's relaxation began in space group C2/m with 13 atoms in the primitive cell, and didn't keep that symmetry.", "Through its 6 O, Sr shares faces with 2 Ti, and corners with 12 Ti. Through its 6 O, Ti1 shares a face with 1 Sr, edges with 6 Ti, and corners with 2 Sr. Through its 6 O, Ti2 shares edges with 6 Ti, and corners with 4 Sr.", "The Ti₃O₅ in the mixture lies 24 meV per atom below a measured form, which is in space group C2/m (COD 2310725).", "Against the structure on which the magnetic orders were first compared, the lowest one's relaxation shifts atoms by up to 0.07 Å.", "Occupations of the d shells' natural orbitals, out of 1 for each spin, with U = 1.4 eV on Ti: Ti2, majority 0.93, 0.26, 0.20, 0.12, 0.11 and minority 0.23, 0.19, 0.11, 0.10, 0.07; Ti1, majority 0.30, 0.29, 0.20, 0.18, 0.17 and minority 0.30, 0.28, 0.19, 0.17 × 2.", "The electrons with a U may settle in several states, and this is the lowest that a search found in this cell. The orbitals with a U have less symmetry than the starting structure, and the atoms were free to follow.", "The band gap is indirect, from the zone-boundary point k = (0.5, 0, −0.5) to Γ. The least direct gap lies at the zone-boundary point k = (0.5, 0, 0). Here k is in the reciprocal axes of the conventional cell."]}, "run_times": {"relaxation_and_ground_state": ["The learned potential PET-MAD, first guess at the structure, which DFT may not use (13 atoms): 20 s on 4 vCPUs (AMD EPYC).", "r²SCAN+U single point, 8 runs (13 atoms): from 9 s (48 k-points, spin-polarised) to 32 s (108 k-points, spin-polarised, light settings) on 4 vCPUs (AMD EPYC), summing to 2.5 min.", "r²SCAN+U single point, 47 runs (spin-polarised): from 8 s (13 atoms, 144 k-points, light settings) to 79 s (26 atoms, 128 k-points) on 16 vCPUs (AMD EPYC), summing to 18 min.", "r²SCAN+U search for the lowest filling of the orbitals, 4 runs (spin-polarised, light settings): from 50 s to 2.4 min (both of those: 13 atoms, 16 k-points) on 4 vCPUs, summing to 6.2 min.", "r²SCAN+U relaxation, 20 runs: from 11 s (13 atoms, 100 k-points, spin-polarised, 2 steps) to 9.4 min (26 atoms, 128 k-points, spin-polarised, 10 steps) on 16 vCPUs (AMD EPYC), summing to 48 min.", "r²SCAN+U single point with band energies, 2 runs (13 atoms, 6×6×6 k-mesh, spin-polarised): 28 s (bands at 67 k-points) and 41 s (bands at 373 k-points) on 16 vCPUs (AMD EPYC).", "Together these used 19 vCPU-hours."]}}